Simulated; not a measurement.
{"material": "amorphous Ti₇₁Nb₁₉Zn₁₀ oxide", "family": "optical oxide films and glasses", "design": {"base": "Ti", "second": "Zn", "second_percent": 10, "third": "Nb", "third_percent": 19, "fourth": null, "fourth_percent": 0}, "nominal_atomic_percent": {"Nb": 6.34, "O": 66.61, "Ti": 23.71, "Zn": 3.34}, "method": "One cell of this glass, which learned potentials quenched from the melt and DFT then relaxed. One cell's values scatter about the glass's. Springs kept the hot anions from pairing. So fast a quench leaves more disorder than a real glass has, and the composition may really crystallise or unmix. VASP then calculated the cells in r²SCAN+rVV10 at one k-point, without spin. A cell counts as relaxed if no force is over 0.15 eV/Å. A learned potential proposes how the ions follow a strain or a field, and directions in which it slides are pinned. That can leave one cell's modulus a fifth too high. The moduli are Voigt's averages, an upper bound. Neighbours are counted within 1.32 times the cation's usual distance to its three nearest anions, and their means are over the cations. The mean bond length averages each kind of bond's median. The formation energy is from the elements' crystals and molecules, whose runs had their own cutoff and k-meshes, with no correction. The electrons' responses are plain r²SCAN's. The spectrum is of independent electrons on a finer mesh, with the empty bands raised by HSE06's shift. Tauc's line is fitted where α is 30,000 to 200,000 per cm, and no gap is given where it ends well below the cells' lowest transitions. The index is at 633 nm, from ε∞ in a finite field, with that spectrum's dispersion.", "check_against_measurements": {"summary": "Against measurements on dense films and bulk glasses of oxides and oxynitrides, this method's mean error, and its root-mean-square error in a change, were: density 1% low and 5% (45 cases); Young's modulus 18% low and 21% (29 cases); index 1% high and 3% (34 cases); dielectric constant κ 3% low and 37% (76 cases); Tauc gap 13% low and 23% (31 cases, and 1 with no value). Over amorphous materials of all sorts, they were 1% high and 2% for 50 bond lengths, and 1% high and 13% for 53 coordination numbers. No formation energy or thermal conductivity was compared.", "properties": {"density": {"bar": "met", "least_change_taken_as_resolved": "12%"}, "Young's modulus": {"bar": "missed, with an error in a change of 21% (23% among films), against a bar of 11% and 64% for predicting no change", "least_change_taken_as_resolved": "26%"}, "refractive index": {"bar": "missed, with an error in a change of 4.1% among films, against a bar of 3.5% and 19% for predicting no change", "least_change_taken_as_resolved": "7%"}, "dielectric constant κ": {"bar": "missed, with an error in a change of 37% (45% among films), against a bar of 15% and 90% for predicting no change", "least_change_taken_as_resolved": "57%"}, "Tauc gap": {"bar": "missed, with an error in a change of 23%, against a bar of 9% and 39% for predicting no change", "least_change_taken_as_resolved": "26%"}, "mean bond length": {"bar": "missed, with an error in a change of 2.7% among films, against a bar of 2% and 22% for predicting no change", "least_change_taken_as_resolved": "4%"}, "mean coordination number": {"bar": "missed, with an error in a change of 13% (15% among films), against a bar of 10% and 69% for predicting no change", "least_change_taken_as_resolved": "17%"}}}, "atoms_in_the_cell": {"Nb": 6, "O": 65, "Ti": 23, "Zn": 4}, "density_g_per_cm3": 4.297, "youngs_modulus_gpa": 123.535, "mean_coordination": 5.727, "mean_bond_length_angstrom": 1.971, "formation_energy_ev_per_atom": -3.061, "bulk_modulus_gpa": 112.041, "shear_modulus_gpa": 46.927, "failures": [], "structure_from_the_learned_potential": {"cubic_cell_side_angstrom": 10.445, "positions_angstrom": {"Nb": [[1.886, 9.825, 8.066], [4.248, 3.947, 1.584], [8.97, 7.32, 4.629], [6.089, 0.657, 1.156], [4.29, 7.215, 3.816], [0.079, 1.671, 6.474]], "O": [[6.106, 0.354, 9.589], [0.968, 4.182, 9.32], [0.771, 5.61, 2.034], [1.901, 5.772, 7.55], [0.755, 2.069, 0.807], [9.51, 5.179, 7.487], [2.651, 1.841, 3.151], [2.238, 7.187, 4.486], [4.746, 3.516, 3.406], [8.745, 0.712, 7.105], [7.812, 1.737, 0.303], [9.376, 0.891, 2.497], [9.425, 2.605, 8.92], [6.447, 3.239, 5.294], [10.254, 6.218, 9.758], [1.452, 10.394, 2.1], [2.609, 4.152, 0.844], [10.41, 7.45, 6.058], [7.748, 8.675, 3.765], [4.369, 1.357, 5.202], [9.725, 8.796, 1.05], [3.456, 8.464, 2.255], [8.61, 6.678, 2.683], [7.72, 4.351, 2.532], [3.663, 3.548, 6.484], [2.616, 8.714, 6.602], [7.241, 9.78, 1.552], [4.877, 2.442, 0.696], [4.868, 7.8, 9.896], [3.864, 10.18, 8.142], [5.031, 0.567, 2.887], [5.833, 6.943, 2.801], [6.84, 2.195, 7.891], [8.169, 8.703, 6.084], [7.062, 0.808, 4.872], [4.741, 6.249, 5.275], [0.343, 9.983, 6.334], [8.472, 9.774, 9.051], [2.798, 2.458, 9.052], [0.627, 0.817, 8.432], [5.81, 9.807, 6.767], [4.176, 10.342, 0.743], [6.907, 1.985, 2.511], [7.294, 6.815, 0.222], [2.086, 4.03, 4.514], [4.289, 4.987, 8.787], [8.729, 7.468, 8.154], [9.143, 2.842, 5.893], [1.246, 3.04, 6.921], [2.208, 9.451, 9.885], [10.023, 3.197, 2.899], [10.291, 8.747, 3.847], [3.431, 5.693, 2.824], [6.132, 6.963, 7.869], [9.18, 4.189, 0.662], [10.237, 5.675, 4.293], [2.445, 6.86, 0.113], [0.786, 1.604, 4.72], [5.489, 5.163, 0.827], [7.77, 6.158, 5.511], [2.479, 0.894, 6.572], [4.965, 8.921, 4.668], [0.497, 8.445, 8.329], [2.634, 9.858, 4.405], [7.366, 4.955, 8.824]], "Ti": [[0.976, 2.34, 9.539], [2.619, 2.321, 5.237], [3.171, 10.375, 2.644], [7.539, 2.102, 6.235], [0.842, 1.597, 2.624], [3.414, 8.444, 0.378], [7.746, 6.17, 7.385], [5.655, 6.021, 9.394], [9.212, 4.404, 9.286], [8.519, 2.603, 1.823], [5.683, 2.004, 3.971], [9.321, 9.237, 7.478], [3.968, 10.118, 6.109], [6.716, 9.483, 5.158], [7.018, 6.027, 1.791], [7.87, 1.115, 8.976], [1.29, 8.763, 5.067], [9.016, 9.511, 2.407], [1.766, 5.552, 3.734], [9.55, 4.979, 2.729], [2.793, 4.135, 7.964], [0.31, 6.548, 7.761], [1.334, 5.534, 0.278]], "Zn": [[5.6, 9.085, 8.576], [8.922, 7.802, 10.138], [4.164, 1.187, 9.529], [5.012, 4.454, 5.453]]}}, "structure_relaxed_by_dft": {"cubic_cell_side_angstrom": 10.458, "positions_angstrom": {"Nb": [[1.897, 9.847, 8.081], [4.242, 3.962, 1.602], [8.99, 7.32, 4.631], [6.101, 0.658, 1.163], [4.284, 7.232, 3.817], [0.082, 1.667, 6.481]], "O": [[6.109, 0.364, 9.602], [0.981, 4.173, 9.317], [0.779, 5.611, 2.027], [1.913, 5.779, 7.579], [0.735, 2.098, 0.829], [9.524, 5.186, 7.513], [2.66, 1.845, 3.152], [2.24, 7.192, 4.479], [4.757, 3.512, 3.425], [8.763, 0.719, 7.122], [7.821, 1.75, 0.306], [9.383, 0.885, 2.492], [9.447, 2.609, 8.93], [6.452, 3.236, 5.309], [10.274, 6.22, 9.757], [1.448, 10.425, 2.097], [2.607, 4.147, 0.846], [10.44, 7.442, 6.056], [7.756, 8.687, 3.765], [4.36, 1.353, 5.212], [9.739, 8.792, 1.062], [3.441, 8.479, 2.26], [8.598, 6.681, 2.699], [7.718, 4.359, 2.485], [3.661, 3.548, 6.494], [2.617, 8.728, 6.608], [7.254, 9.803, 1.559], [4.894, 2.455, 0.722], [4.862, 7.804, 9.905], [3.867, 10.197, 8.142], [5.05, 0.554, 2.905], [5.824, 6.988, 2.783], [6.861, 2.204, 7.909], [8.205, 8.732, 6.074], [7.067, 0.806, 4.895], [4.766, 6.25, 5.258], [0.341, 9.99, 6.339], [8.476, 9.782, 9.07], [2.798, 2.448, 9.066], [0.63, 0.818, 8.438], [5.819, 9.793, 6.774], [4.184, 10.355, 0.755], [6.926, 1.98, 2.534], [7.298, 6.839, 0.218], [2.08, 4.033, 4.51], [4.286, 4.984, 8.82], [8.745, 7.481, 8.162], [9.161, 2.85, 5.9], [1.257, 3.03, 6.92], [2.214, 9.456, 9.895], [10.012, 3.203, 2.918], [10.302, 8.753, 3.857], [3.431, 5.702, 2.821], [6.143, 6.958, 7.886], [9.238, 4.22, 0.674], [10.252, 5.7, 4.265], [2.453, 6.856, 0.114], [0.783, 1.59, 4.716], [5.476, 5.182, 0.835], [7.796, 6.182, 5.535], [2.463, 0.882, 6.578], [4.96, 8.935, 4.672], [0.501, 8.453, 8.333], [2.627, 9.862, 4.401], [7.379, 4.958, 8.855]], "Ti": [[0.972, 2.335, 9.572], [2.622, 2.335, 5.266], [3.177, 10.401, 2.621], [7.556, 2.109, 6.243], [0.843, 1.61, 2.658], [3.412, 8.441, 0.384], [7.761, 6.168, 7.409], [5.662, 6.028, 9.415], [9.235, 4.415, 9.295], [8.527, 2.602, 1.828], [5.695, 1.989, 3.98], [9.332, 9.257, 7.484], [3.962, 10.12, 6.108], [6.72, 9.485, 5.159], [7.007, 6.056, 1.785], [7.894, 1.13, 8.989], [1.299, 8.771, 5.074], [9.036, 9.516, 2.425], [1.749, 5.562, 3.732], [9.547, 4.989, 2.683], [2.801, 4.138, 7.993], [0.326, 6.567, 7.768], [1.339, 5.526, 0.271]], "Zn": [[5.605, 9.095, 8.591], [8.929, 7.829, 10.141], [4.197, 1.214, 9.534], [4.991, 4.441, 5.419]]}}, "run_times": ["melt and quench on the learned potential PET-MAD-S 1.6 (with VASP's single points, to correct its pressure), 6 runs (96 to 99 atoms): 5,757 to 5,937 s each on 4 vCPUs (AMD EPYC, Intel Xeon).", "r²SCAN+rVV10 relaxation in VASP, 6 runs (96 to 99 atoms): 673 to 10,641 s each on 16 vCPUs (AMD EPYC, Intel Xeon).", "r²SCAN response to a field in VASP, 4 runs (96 to 99 atoms): 1,346 to 3,009 s each on 16 vCPUs (AMD EPYC).", "r²SCAN+rVV10 force constants in VASP, 4 runs (96 to 99 atoms): 1,057 to 1,667 s each on 16 vCPUs (AMD EPYC, Intel Xeon).", "r²SCAN+rVV10 elastic constants in VASP, 6 runs (96 to 99 atoms): 2,626 to 6,649 s each on 16 vCPUs (AMD EPYC, Intel Xeon).", "HSE06 levels in VASP, 4 runs (96 to 99 atoms): 331 to 391 s each on 16 vCPUs (AMD EPYC, Intel Xeon).", "r²SCAN optical spectrum in VASP, 4 runs (96 to 99 atoms): 653 to 876 s each on 16 vCPUs (AMD EPYC)."]}